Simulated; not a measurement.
{"formula": "NbRuSb", "space_group": "F-43m", "property": "point defect", "of": {"defect": "Ru vacancy"}, "method": {"name": "r²SCAN supercell at one k-point, searched from several starting structures in PBEsol, corrected for its size, and set against HSE06's band edges", "program": "VASP 6.6.1, with our DFT code for the band edges and the permittivity, and pydefect 0.10.1 for the correction", "known_error": "This sort of defect wasn't checked systematically, but donors' levels deeper than 0.1 eV were 0.4 eV from measured ones on average, and anion vacancies' 0.6 eV; formation energies were 0.5 eV off for Schottky and Frenkel pairs, nearly all in halides, and a like calculation of neutral oxygen vacancies was 0.8 eV off."}, "notes": ["Charges from +2 to −2 were calculated, in a supercell of 48 atoms whose images lie 10.7 Å apart. There, at one mean-value k-point, away from Γ, VASP relaxed eight defect structures with PBEsol, and then, with r²SCAN, the best at each charge that the defect held. A relaxation stops, often at its first step in the second functional, once it is predicted to gain under 4 meV more in the first or 8 meV in the second, and that gain is counted. One that runs out of steps may have up to 50 meV left. The size correction (after Kumagai and Oba) uses a static permittivity of 35."], "caution": "The crystal's structure or ground state is in some doubt; see the notes after the results.", "structure": {"cell": {"a": 6.162}, "sites": [["Nb", "4a", 0, 0, 0], ["Ru", "4c", 0.25, 0.25, 0.25], ["Sb", "4b", 0.5, 0.5, 0.5]], "relaxed_in": "r²SCAN", "starting_structure": "a calculated one from the Materials Project"}, "values": {"host_band_gap_eV": 1.02, "stable_charges": [2, 1, 0], "transition_levels": [{"charges": "+2/+1", "above_valence_band_eV": 1.0, "below_conduction_band_eV": 0.01, "kind": "shallow donor"}, {"charges": "+1/0", "above_valence_band_eV": 1.01, "below_conduction_band_eV": 0.0, "kind": "shallow donor"}], "formation_energy_with_fermi_level_at_valence_band_top_eV": {"+2": 0.79, "+1": 1.79, "0": 2.81}, "formation_energy_with_fermi_level_in_mid_gap_eV": 1.81, "growth_for_these_energies": {"favours_the_defect": "most", "chemical_potentials_from_elements_at_0_K_eV": {"Ru": -0.88}, "in_equilibrium_with": ["solid Nb₅Sb₄ from the Materials Project", "solid NbSb₂ from the Materials Project"]}, "opposite_growth": {"chemical_potentials_from_elements_at_0_K_eV": {"Ru": 0.0}, "in_equilibrium_with": ["elemental Ru"], "adds_to_formation_energy_eV": 0.88}}, "ground_state": {"method": "r²SCAN", "program": "our DFT code", "energy_above_hull_meV_per_atom": 0, "magnetic_order": "none"}, "notes_on_the_results": {"notes": ["Aligned by the mean electrostatic potential, HSE06's valence-band top lies 0.29 eV below r²SCAN's, and its conduction-band bottom 0.17 eV above r²SCAN's, whose gap is 0.55 eV with the supercell's settings. These values leave out spin–orbit coupling, which narrows the ground state's gap by 0.02 eV. Unless it is said below, a deep level stays put while those edges move, so its depth changes by that edge's shift.", "The level (+2/+1) is shallow: no deeper state of its electron was found by a search that began in PBEsol, and a hydrogen-like model with a calculated band mass of 0.31 free-electron masses binds it by roughly 0.014 eV. The level (+1/0) is shallow: no deeper state of its electron was found by a search that began in PBEsol, and a hydrogen-like model with a calculated band mass of 0.31 free-electron masses binds it by under 0.01 eV.", "At a charge of +2, its 4 nearest Nb (at first 2.67 Å away) move about 0.05 Å inwards, and its 4 nearest Sb (at first 2.67 Å away) move about 0.1 Å inwards.", "This method can miss carriers that trap themselves on low-spin Co in its oxides, so it may miss one on Ru here, and a shallow level may in truth be deep. No search was made for a distortion that traps its electron on the host's atoms, and one so light is taken to stay free.", "The remaining notes are on the crystal's structure and ground state.", "Without spin–orbit coupling, a narrow gap in r²SCAN of a compound of Sb, Te, Hg or Tl can be too wide as well as too narrow."]}, "run_times": {"this_property": ["Our DFT code, r²SCAN single point (3 atoms, 6×6×6 k-mesh): 6 s on 4 vCPUs (AMD EPYC).", "Our DFT code, HSE06 single point with band energies (3 atoms, 6×6×6 k-mesh, bands at 3 k-points): 20 s on 16 vCPUs (AMD EPYC).", "Our DFT code, r²SCAN single point with band energies (3 atoms, 7×7×7 k-mesh, bands at 4 k-points): 5 s on 4 vCPUs (AMD EPYC).", "Our DFT code, r²SCAN DFPT Γ-point phonons, permittivity and Born charges with their ground state (3 atoms, 6×6×6 k-mesh, further k-points of its own for the field's response): 14 s on 4 vCPUs (AMD EPYC).", "pydefect, finite-size charge corrections, 8 runs: 2 to 3 s each on 4 vCPUs (Intel Xeon), summing to 18 s.", "Its runs, timed or not, include those on the perfect crystal, and any on an element, but not those behind its hull of competing phases."]}}